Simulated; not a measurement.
{"formula": "Si", "space_group": "Imma", "property": "electric field gradients and quadrupole couplings", "method": {"name": "r²SCAN", "program": "dft", "known_error": "In our tests on 74 crystals, 83 quadrupole couplings of various elements lay typically 10% from the measured ones, and within 25% four times in five, though small ones can be far off."}, "notes": ["The gradients are for atoms at rest. Vzz is the tensor's principal value of largest size. A site's number counts its element's sites in the structure's order."], "caution": "Some of these results are doubtful; see the notes after them.", "structure": {"cell": {"a": 3.851, "b": 7.359, "c": 17.584}, "sites": [["Si", "4e", 0, 0.25, 0.2093], ["Si", "4e", 0, 0.25, 0.7861], ["Si", "8h", 0, 0.0094, 0.8695], ["Si", "8h", 0, 0.0802, 0.5583]], "relaxed_in": "r²SCAN", "starting_structure": "a calculated one from the Open Quantum Materials Database"}, "values": {"sites": {"Si1": {"Vzz_1e21_V_per_m2": -0.41, "asymmetry": 0.19, "Vzz_axis": "along b"}, "Si2": {"Vzz_1e21_V_per_m2": 0.4, "asymmetry": 0.94, "Vzz_axis": "along a"}, "Si3": {"Vzz_1e21_V_per_m2": -0.95, "asymmetry": 0.12, "Vzz_axis": "towards a neighbouring Si"}, "Si4": {"Vzz_1e21_V_per_m2": 1.83, "asymmetry": 0.09, "Vzz_axis": "at 71° to its shortest bond (to Si)"}}}, "ground_state": {"method": "r²SCAN", "program": "dft", "energy_above_hull_meV_per_atom": 78, "magnetic_order": "none"}, "notes_on_the_results": {"notes": ["By Löwdin's projections, Si1's p orbital along the axis of Vzz holds 0.92 electrons, and the two across it 0.92 each on average; Si3's p orbital along the axis of Vzz holds 0.95 electrons, and the two across it 0.93 each on average; Si4's p orbital along the axis of Vzz holds 0.91 electrons, and the two across it 0.93 each on average. These counts move charge from anions to cations, so they compare only between sites with like neighbours, and to about 0.03 electron. In our tests an imbalance of under 0.2 electron followed the gradient poorly.", "Where the asymmetry is near 1, Vzz's sign and axis say little.", "The remaining notes are on the crystal's structure and ground state.", "Another structure of this formula, a measured one (COD 4104917) in space group Fd-3m, lies 78 meV per atom below the crystal.", "At its size, the gap in r²SCAN is typically 20 to 40% too narrow, by our tests, and can be under half the real one."]}, "run_times": {"this_property": ["r²SCAN single point with electric field gradients (12 atoms, 200 k-points): 4 s on 4 vCPUs (AMD EPYC).", "r²SCAN single point (12 atoms, 200 k-points): 6 s on 4 vCPUs (AMD EPYC).", "Together these used 40 vCPU-seconds."]}}